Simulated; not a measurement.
{"formula": "MgInBr3", "space_group": "Pnma", "property": "surface energy and band edges", "of": {"face": "(1 0 1)", "termination": "Br, with In at 1.02 Å beneath it as cut"}, "method": {"name": "r²SCAN+rVV10 on a slab, with HSE06 for the band edges that are marked so", "program": "dft", "known_error": "In our tests on ten faces, ionisation energies were on average 0.4 eV off in HSE06 and 0.8 in r²SCAN, and up to 1.1 and 1.7 too low (MgO), and seven faces' affinities 0.3 and 0.4 eV off on average, and up to 0.9 and 1.2; the surface energy is untested."}, "notes": ["The band edges are the crystal's own, and leave out the face's states in the gap.", "The cut breaks 14.2 In–Br (3.17 to 3.54 Å) bonds per nm², for the two new faces together.", "The slab is bare and stoichiometric. A learned potential (PET-OMat) chose its cut and starting positions, from which r²SCAN+rVV10 relaxed it, with its middle held. A reconstruction may have been missed.", "The remaining notes are on the crystal's structure and ground state.", "The gap of a halide in r²SCAN+rVV10 is typically 25 to 35% too narrow, by our tests."], "structure": {"cell": {"a": 9.415, "b": 3.926, "c": 15.235}, "sites": [["Mg", "4c", 0.1612, 0.25, 0.0553], ["In", "4c", 0.4666, 0.25, 0.8248], ["Br", "4c", 0.0241, 0.25, 0.8982], ["Br", "4c", 0.1725, 0.25, 0.4977], ["Br", "4c", 0.2752, 0.25, 0.2108]], "relaxed_in": "r²SCAN+rVV10", "starting_structure": "a measured one from the Crystallography Open Database", "slab": {"atoms": 60, "thickness_A": 24.0, "surface_cell": {"a": 3.93, "b": 17.91, "gamma": 90.0}}}, "values": {"surface_energy_J_per_m2": 0.24, "ionisation_energy_eV": 6.15, "electron_affinity_eV": 4.09, "ionisation_energy_hse06_eV": 6.34, "electron_affinity_hse06_eV": 3.89, "gap_at_face_eV": 1.93, "filled_surface_states_above_valence_top_eV": 0.13, "tensile_surface_stress_averaged_over_directions_N_per_m": 0.2, "outer_atoms_move_out_from_slab_middle_A": {"Br": -0.12}}, "ground_state": {"method": "r²SCAN+rVV10", "program": "dft", "energy_above_hull_meV_per_atom": 4, "magnetic_order": "none"}, "notes_on_the_results": {"notes": ["Another cut of this face gives 0.24 J/m²."]}, "run_times": {"this_property": ["The learned potential PET-OMat, first guess at the structure, which DFT may not use (20 atoms): 10 s on 4 vCPUs (AMD EPYC).", "The learned potential PET-OMat, screening and relaxations of candidate slabs, 3 runs (at most 128 atoms): from 75 s (1 face) to 10 min (13 faces) on 16 vCPUs (AMD EPYC), summing to 13 min.", "r²SCAN+rVV10 relaxation in a fixed cell, 8 runs (cell with vacuum): from 17 s (20 atoms, 10 k-points, 6 steps) to 88 s (60 atoms, 10 k-points, 6 steps) on 16 vCPUs, summing to 6.0 min.", "r²SCAN+rVV10 single point, 6 runs: from 32 s (20 atoms, 36 k-points) to 82 s (40 atoms, 4 k-points, cell with vacuum) on 4 vCPUs (Intel Xeon), summing to 4.6 min.", "r²SCAN+rVV10 single point, 9 runs (cell with vacuum): from 10 s (40 atoms, 4 k-points) to 1.9 min (60 atoms, 12 k-points) on 16 vCPUs, summing to 6.8 min.", "r²SCAN+rVV10 single point with band energies, 4 runs (bands at 21 k-points, cell with vacuum): from 64 s (40 atoms, 18 k-points) to 2.1 min (60 atoms, 12 k-points) on 16 vCPUs (Intel Xeon), summing to 7.0 min.", "r²SCAN+rVV10 single point with band energies (20 atoms, 24 k-points, bands at 1 k-point): 38 s on 4 vCPUs (Intel Xeon).", "HSE06 single point with band energies (20 atoms, 24 k-points, bands at 2 k-points): 22 s on 32 vCPUs (Intel Xeon).", "HSE06 single point, 4 runs (cell with vacuum): from 42 s (20 atoms, 8 k-points) to 2.7 min (40 atoms, 4 k-points) on 16 vCPUs (Intel Xeon), summing to 8.0 min.", "Together these used 11 vCPU-hours.", "These runs were for 4 cuts of its faces together."]}}